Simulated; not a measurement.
{"material": "amorphous SiO₂/largely crystalline HfO₂ with an oxide layer of 75% Ti and 25% W", "family": "dipole layers between amorphous silica and largely crystalline hafnia", "design": {"dopant": "W", "codopant": "Ti", "share": 75}, "added_cations_1e14_per_cm2": {"Ti": 5.44, "W": 1.81}, "method": "Learned potentials made this structure. NEP89 quenched the two films, and PET-MAD relaxed them, and then, with every mass set to 25 u, melted the middle of the stack at 5000 K, held it at 3200 K for 4.5 ps, cooled it to 1400 K in 9 ps and then to 100 K, and relaxed it. r²SCAN at 500 eV (PAW, Γ point, dipole correction) then relaxed it for up to 12 steps, towards 0.12 eV/Å. Atoms tagged 0 stayed where the potentials put them, and those tagged 2 moved as one body. The undoped stacks' and crystalline oxides' values were calculated beforehand in the DFT code, with the same PAW files. A threshold shift is the vacuum step of a blank, which is the same stack with a layer of HfO₂, less this stack's.", "check_against_measurements": "This method missed its check: for six elements, differences between mean shifts were 0.32 V off, where 0.25 was allowed and predicting no change gives 0.44. That supports a large change's direction, and not its size. The other quantities are unchecked. Measured with Ti alone, in other stacks: about +0.25 V for 1 nm of its oxide (Maeng et al., Applied Physics Letters 96, 082905, 2010). No measured shift was compared for W.", "limits": "There is no silicon channel, gate metal or fixed charge, and the layer was put at the interface by hand. The potentials have no explicit long-range electrostatics. PET-MAD's energies favour large dipoles more than r²SCAN's do, so it probably exaggerates differences between layers. The slab's free faces can set its gap. The melt's height is fixed by an assumed volume for each oxide, which the added thickness mostly repeats.", "note": "This is one small glass. Its step scatters from glass to glass by 0.6 to 1.2 V, depending on the layer, so only the mean of many is a prediction. A state's shares are as the DFT code divides it among the atoms, and another division would give other shares.", "zero_of_the_shifts": "The blank only adds HfO₂ to HfO₂, which should shift nothing, yet its vacuum step lies 0.26 ± 0.05 V from that of the stack with no layer, for an unknown cause. So the zero of these shifts is unsure by about that much, and those from the blank were mostly more negative than the measured ones. This layer's mean shift is negative from the blank and positive from the stack with no layer, so the calculation doesn't show which way it moves a threshold.", "threshold_shift_of_all_cells_V": {"mean": -0.244, "standard_error": 0.078, "cells": 125, "mean_from_the_stack_with_no_layer": 0.011}, "r2SCAN": {"vacuum_step_hafnia_less_silica_eV": -0.692, "slab_gap_eV": 2.861, "highest_filled_state_shares": {"O": 0.95, "Si": 0.0, "Hf": 0.05, "W": 0.0, "Ti": 0.0}, "lowest_empty_state_shares": {"O": 0.24, "Si": 0.0, "Hf": 0.03, "W": 0.12, "Ti": 0.6}, "threshold_shift_V": -1.011, "largest_force_left_eV_per_angstrom": 0.117, "dopants": {"Ti": {"effective_coordination_number": 4.54, "oxygen_bond_angstrom": 1.881, "share_of_its_oxygens_on_Si": 0.23, "share_of_its_oxygens_on_Hf": 0.54}, "W": {"effective_coordination_number": 4.24, "oxygen_bond_angstrom": 1.805, "share_of_its_oxygens_on_Si": 0.22, "share_of_its_oxygens_on_Hf": 0.22}}, "Si_O_Si_bridges": 44, "oxygens_on_one_Si": 8, "O_O_bonds": 0}, "structure_from_the_learned_potentials": {"cell_angstrom": [10.5, 10.5, 29.0], "elements": "O O O O O Si Si Si Si O Si Si O O O O O O O O Si Si O O Si Si O O O O Si O O Si Si O O Si O O Si Si Si Si O Si O O O O O O Si Si O O O Si O O O O O Si O O O O O Si O O Hf O Hf Hf Hf Hf O O O O O O O O O O O Hf O O O O O O O O O O O O O O Hf Hf Hf O O O O O Hf Hf Hf O O O O O Hf Hf Hf Hf Hf Hf O Hf O Hf Hf O O O O O Hf Hf O O Hf O O O O O O O W O O O O Ti O O Ti O O Ti O O W O O Ti O O Ti Ti", "tags": "01101001111001001110010101100011110000111111101110000111000000000011100122111121112121122122212112121221121221212121121212212222112211112122211211111111111111111111111111", "positions_angstrom": [[1.5, 6.109, 8.446], [10.177, 2.647, 12.372], [10.277, 10.063, 11.533], [9.453, 1.032, 5.12], [0.079, 7.546, 11.836], [4.208, 8.184, 6.125], [9.647, 2.476, 5.914], [9.522, 6.475, 11.294], [0.732, 8.816, 11.06], [5.125, 8.478, 11.343], [7.64, 3.697, 9.289], [3.072, 6.487, 8.313], [7.533, 4.379, 7.816], [10.047, 5.034, 11.714], [8.498, 3.562, 5.501], [2.8, 2.696, 7.439], [2.029, 1.277, 9.604], [4.032, 2.622, 10.417], [5.419, 5.895, 11.764], [9.347, 2.106, 7.478], [7.524, 4.675, 6.229], [10.284, 3.599, 11.04], [7.769, 8.031, 7.558], [2.201, 1.644, 12.191], [6.704, 9.218, 7.588], [0.244, 7.087, 8.755], [8.01, 6.668, 11.854], [3.265, 4.152, 5.354], [8.193, 6.123, 5.845], [9.105, 8.671, 5.318], [2.418, 2.314, 10.787], [7.548, 5.278, 15.457], [9.021, 0.66, 9.649], [5.21, 1.653, 9.774], [9.963, 10.041, 5.631], [0.976, 9.902, 5.112], [5.645, 8.907, 6.403], [2.952, 1.328, 8.303], [5.675, 0.481, 10.796], [1.341, 3.532, 10.544], [6.949, 5.433, 11.759], [4.326, 6.992, 11.336], [8.776, 0.048, 11.149], [8.009, 4.151, 14.381], [9.57, 6.463, 9.669], [2.338, 2.895, 5.882], [7.717, 9.318, 10.899], [3.612, 6.703, 9.912], [7.09, 4.79, 10.31], [3.351, 7.867, 7.478], [0.69, 3.065, 5.75], [9.98, 10.101, 7.253], [4.397, 5.188, 5.992], [6.158, 9.46, 10.505], [5.92, 9.012, 8.99], [7.226, 4.425, 12.979], [5.934, 4.643, 5.79], [2.359, 10.478, 5.727], [3.961, 5.355, 7.561], [3.424, 9.337, 5.305], [2.252, 0.192, 7.359], [2.692, 1.472, 5.132], [4.458, 0.77, 8.567], [8.807, 7.499, 6.451], [10.143, 7.243, 7.315], [4.354, 6.725, 5.378], [0.734, 8.459, 9.475], [9.138, 3.345, 9.895], [6.538, 2.474, 9.328], [9.003, 0.622, 8.035], [7.481, 0.161, 7.605], [2.16, 9.315, 11.558], [3.912, 5.018, 23.46], [5.062, 3.267, 23.884], [7.428, 8.604, 19.714], [5.487, 6.512, 18.575], [3.785, 6.405, 14.818], [1.016, 8.292, 15.807], [10.312, 3.277, 23.888], [2.107, 8.196, 17.666], [1.343, 6.752, 20.225], [1.725, 3.278, 20.108], [2.62, 3.275, 23.835], [2.982, 2.114, 15.63], [5.383, 5.019, 22.07], [8.627, 10.076, 18.778], [6.844, 3.142, 20.229], [5.382, 8.52, 22.068], [10.309, 10.276, 23.883], [5.416, 0.424, 18.563], [7.867, 10.274, 23.834], [7.909, 8.524, 21.876], [5.383, 1.522, 22.066], [7.939, 7.603, 17.955], [2.618, 10.272, 23.831], [9.644, 4.967, 17.5], [9.628, 4.434, 14.299], [2.662, 1.527, 21.876], [0.786, 1.176, 14.32], [2.66, 8.526, 21.871], [0.036, 10.11, 16.612], [5.059, 10.271, 23.881], [5.057, 6.769, 23.883], [1.056, 9.109, 14.038], [4.028, 8.91, 16.907], [1.248, 10.277, 22.358], [2.545, 1.395, 19.706], [7.911, 5.023, 21.879], [10.308, 6.773, 23.884], [8.198, 0.893, 12.394], [7.866, 6.777, 23.834], [6.614, 6.867, 20.239], [6.501, 3.271, 22.359], [8.187, 1.552, 19.752], [1.251, 3.277, 22.36], [1.389, 10.255, 20.252], [3.564, 10.06, 18.953], [7.912, 1.526, 21.878], [6.595, 10.399, 20.255], [7.869, 3.274, 23.835], [2.681, 5.224, 19.73], [3.91, 8.52, 23.457], [9.16, 8.524, 23.462], [0.485, 3.482, 17.987], [6.497, 6.771, 22.359], [9.164, 5.023, 23.463], [2.616, 6.776, 23.827], [3.915, 1.52, 23.459], [7.896, 10.358, 15.411], [8.74, 9.355, 16.852], [6.499, 10.272, 22.358], [0.132, 8.526, 22.072], [4.402, 2.044, 19.179], [4.625, 4.702, 19.157], [1.892, 4.846, 18.011], [3.792, 7.049, 19.576], [9.164, 1.526, 23.463], [2.298, 8.469, 19.657], [0.134, 1.53, 22.072], [2.661, 5.021, 21.874], [1.246, 6.775, 22.355], [4.543, 6.774, 16.767], [1.765, 3.95, 13.806], [0.132, 5.025, 22.07], [4.479, 8.345, 14.95], [2.492, 10.011, 16.05], [0.343, 2.805, 16.046], [5.724, 8.71, 18.43], [0.364, 3.059, 14.106], [6.902, 5.063, 18.029], [1.591, 1.638, 17.933], [6.206, 9.891, 13.408], [9.664, 2.595, 19.198], [1.815, 10.461, 13.033], [3.632, 7.214, 12.808], [5.073, 0.08, 16.683], [1.371, 0.914, 16.192], [5.341, 3.172, 16.786], [5.536, 1.819, 14.184], [4.641, 9.137, 13.282], [1.987, 6.629, 15.286], [6.934, 1.767, 18.198], [4.546, 2.816, 15.271], [3.532, 10.452, 13.569], [9.603, 7.631, 16.123], [8.393, 5.982, 16.954], [7.928, 2.567, 14.668], [4.365, 4.47, 14.556], [7.282, 0.862, 14.024], [5.99, 3.514, 18.667]]}, "structure_after_r2SCAN": {"cell_angstrom": [10.5, 10.5, 29.0], "elements": "O O O O O Si Si Si Si O Si Si O O O O O O O O Si Si O O Si Si O O O O Si O O Si Si O O Si O O Si Si Si Si O Si O O O O O O Si Si O O O Si O O O O O Si O O O O O Si O O Hf O Hf Hf Hf Hf O O O O O O O O O O O Hf O O O O O O O O O O O O O O Hf Hf Hf O O O O O Hf Hf Hf O O O O O Hf Hf Hf Hf Hf Hf O Hf O Hf Hf O O O O O Hf Hf O O Hf O O O O O O O W O O O O Ti O O Ti O O Ti O O W O O Ti O O Ti Ti", "tags": "01101001111001001110010101100011110000111111101110000111000000000011100122111121112121122122212112121221121221212121121212212222112211112122211211111111111111111111111111", "positions_angstrom": [[1.5, 6.109, 8.446], [10.132, 2.625, 12.34], [10.242, 10.041, 11.526], [9.453, 1.032, 5.12], [0.083, 7.531, 11.832], [4.208, 8.184, 6.125], [9.647, 2.476, 5.914], [9.527, 6.458, 11.293], [0.719, 8.811, 11.065], [5.09, 8.483, 11.327], [7.64, 3.692, 9.285], [3.072, 6.487, 8.313], [7.533, 4.379, 7.816], [10.066, 5.018, 11.687], [8.498, 3.562, 5.501], [2.8, 2.696, 7.439], [2.041, 1.258, 9.612], [4.035, 2.61, 10.436], [5.424, 5.922, 11.731], [9.347, 2.106, 7.478], [7.524, 4.675, 6.229], [10.284, 3.58, 11.02], [7.769, 8.031, 7.558], [2.191, 1.64, 12.207], [6.704, 9.218, 7.588], [0.242, 7.088, 8.758], [8.023, 6.636, 11.872], [3.265, 4.152, 5.354], [8.193, 6.123, 5.845], [9.105, 8.671, 5.318], [2.42, 2.295, 10.799], [7.43, 5.255, 15.43], [9.008, 0.652, 9.648], [5.209, 1.651, 9.775], [9.963, 10.041, 5.631], [0.976, 9.902, 5.112], [5.645, 8.907, 6.403], [2.952, 1.328, 8.303], [5.675, 0.477, 10.79], [1.342, 3.507, 10.535], [6.941, 5.426, 11.746], [4.308, 6.994, 11.325], [8.745, 0.03, 11.143], [7.936, 4.141, 14.361], [9.563, 6.471, 9.668], [2.338, 2.895, 5.882], [7.696, 9.293, 10.885], [3.601, 6.698, 9.901], [7.096, 4.794, 10.296], [3.351, 7.867, 7.478], [0.69, 3.065, 5.75], [9.98, 10.101, 7.253], [4.397, 5.188, 5.992], [6.137, 9.452, 10.5], [5.91, 9.01, 8.982], [7.161, 4.391, 12.953], [5.934, 4.643, 5.79], [2.359, 10.478, 5.727], [3.961, 5.355, 7.561], [3.424, 9.337, 5.305], [2.252, 0.192, 7.359], [2.692, 1.472, 5.132], [4.458, 0.77, 8.567], [8.807, 7.499, 6.451], [10.143, 7.243, 7.315], [4.354, 6.725, 5.378], [0.734, 8.457, 9.478], [9.14, 3.338, 9.87], [6.539, 2.469, 9.326], [9.003, 0.622, 8.035], [7.481, 0.161, 7.605], [2.139, 9.32, 11.578], [3.728, 5.035, 23.436], [4.878, 3.284, 23.861], [7.264, 8.603, 19.69], [5.308, 6.506, 18.564], [3.699, 6.39, 14.802], [0.876, 8.269, 15.791], [10.128, 3.294, 23.865], [1.945, 8.195, 17.64], [1.16, 6.777, 20.196], [1.542, 3.287, 20.068], [2.436, 3.292, 23.812], [2.875, 2.08, 15.595], [5.199, 5.036, 22.047], [8.456, 10.079, 18.75], [6.675, 3.156, 20.203], [5.198, 8.537, 22.045], [10.125, 10.293, 23.86], [5.255, 0.413, 18.54], [7.683, 10.291, 23.81], [7.725, 8.541, 21.853], [5.2, 1.539, 22.042], [7.776, 7.6, 17.942], [2.434, 10.289, 23.808], [9.472, 4.941, 17.499], [9.545, 4.466, 14.253], [2.478, 1.544, 21.852], [0.689, 1.173, 14.303], [2.476, 8.543, 21.848], [-0.103, 10.117, 16.596], [4.876, 10.288, 23.857], [4.873, 6.786, 23.86], [0.938, 9.114, 14.017], [3.887, 8.902, 16.866], [1.064, 10.294, 22.334], [2.384, 1.401, 19.688], [7.727, 5.04, 21.855], [10.124, 6.79, 23.861], [8.144, 0.881, 12.37], [7.682, 6.794, 23.811], [6.43, 6.885, 20.217], [6.317, 3.288, 22.335], [8.011, 1.56, 19.736], [1.067, 3.294, 22.337], [1.217, 10.271, 20.228], [3.399, 10.068, 18.933], [7.728, 1.543, 21.854], [6.429, 10.4, 20.228], [7.686, 3.291, 23.812], [2.496, 5.243, 19.709], [3.726, 8.537, 23.433], [8.977, 8.54, 23.438], [0.338, 3.47, 17.978], [6.313, 6.787, 22.336], [8.98, 5.04, 23.439], [2.432, 6.792, 23.804], [3.732, 1.537, 23.436], [7.801, 10.341, 15.381], [8.613, 9.334, 16.837], [6.315, 10.289, 22.335], [-0.052, 8.543, 22.048], [4.24, 2.039, 19.16], [4.433, 4.702, 19.132], [1.711, 4.866, 17.987], [3.612, 7.057, 19.549], [8.98, 1.543, 23.44], [2.128, 8.486, 19.631], [-0.05, 1.546, 22.049], [2.477, 5.038, 21.85], [1.062, 6.792, 22.332], [4.384, 6.754, 16.749], [1.661, 3.945, 13.809], [-0.052, 5.042, 22.046], [4.438, 8.316, 14.932], [2.356, 9.985, 16.006], [0.227, 2.804, 16.025], [5.549, 8.702, 18.408], [0.254, 3.058, 14.098], [6.721, 5.06, 18.003], [1.448, 1.636, 17.91], [6.153, 9.88, 13.378], [9.494, 2.583, 19.172], [1.757, 10.457, 13.064], [3.594, 7.192, 12.782], [4.936, 0.068, 16.66], [1.242, 0.905, 16.176], [5.201, 3.166, 16.745], [5.482, 1.81, 14.17], [4.585, 9.127, 13.279], [1.905, 6.663, 15.229], [6.761, 1.773, 18.181], [4.433, 2.798, 15.221], [3.478, 10.436, 13.605], [9.47, 7.619, 16.117], [8.21, 5.953, 16.972], [7.91, 2.553, 14.643], [4.256, 4.449, 14.495], [7.217, 0.851, 13.998], [5.801, 3.499, 18.654]]}, "run_times": ["melt and quench of 2 cells with the learned potential PET-MAD, 64 runs (170 atoms): 3,708 to 6,446 s each on 4 vCPUs (AMD EPYC).", "r²SCAN relaxation, 128 runs (170 atoms): 111 to 1,023 s each on 16 vCPUs (AMD EPYC, Intel Xeon).", "HSE06 single point, 4 runs (170 atoms): 633 to 946 s each on 16 vCPUs (AMD EPYC, Intel Xeon)."]}